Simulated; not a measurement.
{"formula": "Ba2SeCl2", "space_group": "P-3m1", "property": "effective masses", "method": {"name": "r²SCAN+rVV10 without spin–orbit coupling or phonons, as the bare bands' conductivity masses, averaged over each edge's carriers at 300 K", "program": "The DFT code and BoltzTraP2 26.3.1", "known_error": "We have no test on bands as narrow as its holes', whose masses depend strongly on the functional, and whose real carriers often hop as small polarons, while in our tests the electrons' masses of 12 semiconductors were 8% off HSE06's."}, "notes": ["A carrier's mass is the harmonic mean over directions.", "The distance to the next band is the least at one k-point, among the states within 0.1 eV of the edge.", "Spin–orbit coupling splits a degenerate valence top, and can make the holes' density-of-states mass lighter.", "The remaining notes are on the crystal's structure and ground state.", "The gap in r²SCAN+rVV10 is typically 20 to 30% too narrow, by our tests."], "values": {"electron_mass_mₑ": 0.66, "electron_masses_by_direction_mₑ": {"in the ab plane": 0.68, "along c": 0.61}, "electron_density_of_states_mass_mₑ": 1.5, "effective_density_of_conduction_states_at_300_K_per_cm3": 4.4e+19, "conduction_bottom_at": "M", "distance_to_the_next_conduction_band_eV": 1.41, "hole_mass_mₑ": 6.4, "hole_masses_by_direction_mₑ": {"in the ab plane": 5.1, "along c": 13}, "hole_density_of_states_mass_mₑ": 15, "effective_density_of_valence_states_at_300_K_per_cm3": 1.5e+21, "valence_top_at": "Γ", "distance_to_the_next_valence_band_eV": 0.0}, "structure": {"cell": {"a": 4.918, "c": 8.041}, "sites": [["Ba", "2d", "1/3", "2/3", 0.2254], ["Se", "1a", 0, 0, 0], ["Cl", "2d", "1/3", "2/3", 0.6278]], "relaxed_in": "r²SCAN+rVV10", "starting_structure": "a calculated one, made by putting other elements into a structure from the Materials Project or the Crystallography Open Database and relaxing it with the learned potential PET-OMat"}, "ground_state": {"method": "r²SCAN+rVV10", "program": "dft", "energy_above_hull_meV_per_atom": 36, "magnetic_order": "none"}, "notes_on_the_results": {"notes": ["Two bands meet at the valence top, to within 5 meV."]}, "run_times": {"this_property": ["r²SCAN+rVV10 single point with band energies, 2 runs (5 atoms, 75 k-points): 3 s (bands at 1 k-point) and 7 s (bands at 44 k-points) on 4 vCPUs (Intel Xeon).", "r²SCAN+rVV10 single point with band energies, 4 runs (5 atoms, 75 k-points): from 5 s (bands at 254 k-points) to 6 s (bands at 320 k-points) on 16 vCPUs (Intel Xeon), summing to 22 s.", "BoltzTraP2, band interpolation and Boltzmann transport (5 atoms, 4 bands, 514 irreducible k-points): 7 s on 4 vCPUs (Intel Xeon).", "Together these used 7.0 vCPU-minutes."]}}